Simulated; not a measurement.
{"formula": "MnTe2", "space_group": "Pnnm", "property": "surface energy and work function", "of": {"face": "(1 0 0)", "termination": "Te, with Mn at 1.76 Å beneath it as cut"}, "method": {"name": "r²SCAN on a slab", "program": "dft", "known_error": "In our r²SCAN tests on four faces of Fe and Ni, work functions were 0.25 to 1.0 eV too low, and Fe's mean surface energy matched measurement; other magnets' are untested."}, "notes": ["The slab was started in the crystal's magnetic order, and no other was tried at the face.", "The surface stress is rough: in our test on one face of a metal, it went from 0.8 to 1.9 N/m with the mesh and the thickness.", "The moments are sizes, for each element's outermost atoms, however deep those lie. Each is within a sphere whose radius is about 0.4 of its atom's shortest bond, so a change in that bond at the face changes the value by that alone.", "The cut isn't flat, but goes round some atoms.", "The cut breaks 6.7 Mn–Te (2.86 Å) and 6.7 Te–Te (2.79 Å) bonds per nm², for the two new faces together.", "The slab is bare and stoichiometric. A learned potential (PET-OMat) chose its cut and starting positions, from which r²SCAN relaxed it. A reconstruction may have been missed, and no other thickness was tried.", "The values leave out spin–orbit coupling.", "The remaining notes are on the crystal's structure and ground state.", "r²SCAN can give a metal moments that are too large, or that the real one lacks, and can choose the wrong order.", "r²SCAN's large moments on Mn made several metals' volumes over 5% too large in our tests."], "caution": "Some of these results are doubtful; see the notes after them.", "values": {"surface_energy_J_per_m2": 0.46, "work_function_eV": 5.27, "tensile_surface_stress_averaged_over_directions_N_per_m": 1.0, "outer_atoms_move_out_from_slab_middle_A": {"Te": -0.5}, "moment_within_spheres_of_topmost_atoms_μB": {"Mn": 4.0}, "their_moment_within_spheres_in_the_crystal_μB": {"Mn": 4.34}}, "structure": {"cell": {"a": 5.733, "b": 6.959, "c": 4.289}, "sites": [["Mn", "2a", 0, 0, 0], ["Te", "4g", 0.1937, 0.3786, 0]], "relaxed_in": "r²SCAN", "starting_structure": "a calculated one from the Materials Cloud three-dimensional crystals database, as copied in the data set Massive Atomic Diversity", "slab": {"atoms": 12, "thickness_A": 11.5, "surface_cell": {"a": 4.29, "b": 6.96, "gamma": 90.0}}}, "ground_state": {"method": "r²SCAN", "program": "dft", "energy_above_hull_meV_per_atom": 26, "magnetic_order": "antiferromagnetic"}, "notes_on_the_results": {"notes": ["Relaxing moves Te atoms by up to 1.2 Å, so the values are of a face that has rearranged, and may no longer end as it was cut.", "The remaining notes are on the crystal's structure and ground state.", "The crystal lies 26 meV per atom above another structure of this formula, a measured one (COD 1011352) in space group Pa-3."]}, "run_times": {"this_property": ["The learned potential PET-OMat, first guess at the structure, which DFT may not use (6 atoms): 7 s on 4 vCPUs (Intel Xeon).", "The learned potential PET-OMat, screening and relaxations of candidate slabs, 4 runs (at most 96 atoms): from 23 s (1 face) to 3.1 min (13 faces) on 16 vCPUs, summing to 4.3 min.", "r²SCAN relaxation in a fixed cell, 3 runs (spin-polarised, cell with vacuum): from 60 s (12 atoms, 63 k-points, 6 steps) to 1.7 min (12 atoms, 54 k-points, 9 steps) on 16 vCPUs (AMD EPYC), summing to 4.0 min.", "r²SCAN single point, 6 runs (spin-polarised): from 22 s (6 atoms, 1,170 k-points) to 56 s (12 atoms, 130 k-points, cell with vacuum) on 16 vCPUs (AMD EPYC), summing to 3.9 min.", "Together these used 3.3 vCPU-hours.", "These runs were for 3 cuts of its faces together."]}}